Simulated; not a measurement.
{"formula": "KTlPaBr6", "space_group": "P-31c", "property": "magnetic ground state among collinear orders", "method": {"name": "r²SCAN+rVV10", "program": "dft", "known_error": "On compounds of Ce, Yb and the actinides in our tests, it told rightly whether a magnet has a net moment or is an antiferromagnet in 29 of 41, and gave moments to 30 of 43 that have no magnetic order. Its competing phases and elements may have used any of our builds. Put on one zero, their energies agreed within 0.13 meV per atom in nine of ten, but about one magnetic run in fifty ended in another state."}, "notes": ["The moments are spins alone, and a site's is that within a sphere whose radius is about 0.4 of its atom's shortest bond.", "The values with spin–orbit coupling rest on a further run, with no atom moved and the spins started along c. All the others leave it out.", "Few compounds of Pa have been made, so a missing competing phase is likelier than usual.", "A partly filled 5f shell has several states in r²SCAN, and a calculation can end in one that is up to 0.1 eV per atom above the lowest, with another gap and another ranking of the magnetic orders.", "The moments on protactinium are the spins alone, without the orbital moment, which opposes the spin and is usually as large or larger. The real moments on protactinium, and their order, may be quite different, or they may vanish.", "r²SCAN puts the filled 5f levels of protactinium too high and the empty ones too low, so the real gap may be much wider than r²SCAN's, as it was by 1.5 to 2 eV in our tests of three dioxides.", "With spin–orbit coupling a gap in r²SCAN+rVV10 is usually too narrow, so it needn't be nearer the real one than the gap without."], "caution": "Some of these results are doubtful; see the notes after them.", "structure": {"cell": {"a": 7.969, "c": 12.731}, "sites": [["K", "2c", "1/3", "2/3", 0.25], ["Tl", "2b", 0, 0, 0], ["Pa", "2d", "2/3", "1/3", 0.25], ["Br", "12i", 0.0423, 0.3803, 0.6238]], "relaxed_in": "r²SCAN+rVV10", "starting_structure": "a calculated one from the Alexandria database"}, "values": {"magnetic_order": "ferromagnetic", "kind_of_order_is_decided_in_this_method": false, "net_moment_μB_per_formula_unit": 1.0, "magnetisation_T": 0.033, "site_moments_μB": {"Pa": 0.97}, "with_spin_orbit": {"sizes_of_spin_moments_μB": {"Pa": 0.9}, "net_spin_moment_μB_per_formula_unit": 0.93}, "without_it_on_the_same_k_points": {"sizes_of_spin_moments_μB": {"Pa": 0.97}, "net_spin_moment_μB_per_formula_unit": 1.0}, "list_of_orders": [{"order": "spins opposed in all of the Pa–Pa pairs at 7.85 Å", "energy_meV_per_magnetic_atom": -0.1}, {"order": "spins opposed in 1/3 of the Pa–Pa pairs at 7.85 Å", "energy_meV_per_magnetic_atom": -0.1}, {"order": "spins opposed in half of the Pa–Pa pairs at 7.85 Å", "energy_meV_per_magnetic_atom": 0.0}, {"order": "spins opposed in 2/3 of the Pa–Pa pairs at 7.85 Å", "energy_meV_per_magnetic_atom": 0.0}, {"order": "parallel spins", "energy_meV_per_magnetic_atom": 0}]}, "ground_state": {"method": "r²SCAN+rVV10", "program": "dft", "energy_above_hull_meV_per_atom": 45}, "notes_on_the_results": {"notes": ["By their coarse meshes of k-points, the list's energies can be several meV off.", "The magnetic order is undecided, since the lowest states are too close to rank with confidence. One of them has opposed spins and no net moment, and the values are for another. The spins lie 7.9 Å or more apart and hardly couple, so they would be paramagnetic at all but the lowest temperatures.", "No state is clearly lower than this one, of those found from six collinear starts. The list's distances and energies, per Pa, are from rougher runs with fewer k-points, on the structure relaxed from parallel spins. With the full k-points, and relaxed only where that promised a gain, the best other state lies 0.1 meV per Pa lower. That is so slight that parallel spins are shown by convention. The list leaves out the state without moments, which lies at +613."]}}